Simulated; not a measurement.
{"property": "core-level binding energies and their shifts (XPS)", "surface": "bare amorphous InGaZnO₄", "species": "SiHCl3 (trichlorosilane), after a reaction on the surface. It is split into Cl2HSi (bonded to the surface's O and Zn) and Cl (bonded to the surface's Ga). Within the adsorbate 1 Si–Cl bond opened. Within the slab 1 Ga–O bond opened.", "structure_from": "r²SCAN+rVV10 in our DFT code relaxed it, after a search with a learned potential. That search was for the whole adsorbate and met this product on the way, so other products may lie lower, and the barrier to it wasn't calculated. In that functional it lies at -3.10 eV from the clean slab and the free adsorbate.", "series": ["Core levels of the products of the adsorption of the chlorosilanes on bare amorphous InGaZnO₄, changing the number of Cl"], "slab": "The slab was cut from a glass that the learned potential PET-MAD-S 1.6 quenched from the melt, and that r²SCAN+rVV10 relaxed to zero stress. Its lower part is held, and carries three split water molecules. That potential placed the water, and annealed the slab, and r²SCAN+rVV10 then chose among several forms. Here its cell has 51 O, 12 Zn, 12 In, 12 Ga, 7 H, Si and 3 Cl in all, on 1.16 nm², which makes 0.86 of the added species per nm². This is one patch of 1.2 nm² of one glass, whose sites differ from each other and from other patches'.", "definition": "A binding energy is the energy that takes one electron out of that atom's core shell, with the other electrons relaxed and the nuclei held, as in the main line of an X-ray photoelectron spectrum (XPS). It counts from the clean face's vacuum level, with the substrate's own lines held where they are on the clean face, as spectra are aligned in practice. A measured spectrum counts from the sample's Fermi level, and so lies several eV lower, so it's the distances between the lines here, the substrate's included, that compare with one. A shift is this line less the other, so that a positive one is a higher binding energy. Its initial-state part is the change in the depth of the shell's Kohn–Sham level without a hole, and its final-state part is the rest, which is negative where the hole is better screened. Satellites, multiplets and vibrations are left out.", "method": "Plane-wave PAW DFT in VASP 6.6.1, in r²SCAN, HSE06 and PBEsol, all on that one structure, with a cutoff of 450 eV, real-space projectors, Gaussian smearing of 0.05 eV, the Γ point, and the Coulomb kernel cut off across the vacuum. The PAW files are O, Zn, In_d, Ga_d, H, Si_GW and Cl_GW. Each energy is the difference of two self-consistent total energies, with and without the hole (ΔSCF). The hole is spherical and has no spin, and the rest of the core is frozen. The runs have no spin. The electron leaves the slab. Our own classical correction turns the thin slab, with a hole in every cell, into a thick solid with one hole. It treats the hole as a charge in a layered dielectric (after Komsa and Pasquarello, Phys. Rev. Lett. 110, 095505, 2013), whose permittivity is the slab's own answer to a field in r²SCAN. With a hole the bands' fillings are held, with few or no empty bands, so VASP's warnings of too few bands and of their order are expected. The energy is minimised until a step gains under 3 meV, or for at most 16 steps (twice, if those still gain over 30), in PBEsol from the ground state's orbitals, and then in each other functional from the last one's. That aims at the state which grows out of the ground state, though where the hole pulls an empty level down, electrons can drift into it. Charges are Bader's, from critic2, and count the hole's own. They're only a rough guide to a shift, since a hole makes its atom's basin swell, and the border between two atoms of one element moves easily. So a species' gain of Bader electrons overstates what the hole draws from the slab, most of all where its atom is bonded to the surface. A bond here is a distance within about 0.4 Å of the sum of two covalent radii. For H that is 0.3 Å, so a line's fragment may be named without an H that bridges to the surface.", "scale": "The calculation gives only differences, so each functional is made to match one measured line of each element, which no shift depends on: Si 2p3/2 at 107.1 eV in SiH4 gas (our estimate from the 107.3 eV that Ozaki et al., 2016 give for Si 2p, which we take for the doublet's centre); Cl 2p3/2 at 207.39 eV in HCl gas (as given by Beach, 1985); Zn 2p3/2 at 1021.8 eV from the Fermi level in zinc (as given by the X-Ray Data Booklet), with HSE06 made to match r²SCAN on ZnMe2 gas instead; O 1s at 539.9 eV in H2O gas (as given by Ozaki et al., 2016); Ga 2p3/2 at 1116.4 eV from the Fermi level in gallium (as given by the X-Ray Data Booklet), with HSE06 made to match r²SCAN on GaMe3 gas instead; In 3d5/2 at 443.9 eV from the Fermi level in indium (as given by the X-Ray Data Booklet), with HSE06 made to match r²SCAN on InMe3 gas instead. ", "known_errors": "Our lab check was on OH, water and small molecules on oxides, half of them on TiO₂. r²SCAN missed 14 measured shifts between two lines of one element in one sample by 0.30 eV on average, or 11% of their mean size (HSE06 by 0.31 eV and PBEsol by 0.29 eV), and by 1.1 at most, and had the right sign in 14 of the 14 of 0.2 eV or more. It missed 4 distances between lines of unlike elements by 0.34 eV on average, or 0.16% (HSE06 by 0.26 eV and PBEsol by 0.53 eV), and by 0.5 at most. That met our own marks. It had no case like this one, with such a species on this sort of substrate, so these values' errors may be larger. The scale of Zn, Ga and In is set in a metallic crystal, and carries over to other materials less well. On such scales r²SCAN's binding energies of gases were off from measurements by -0.1 to +0.1 eV for Sn, -1.2 to -0.3 eV for Ti, -1.1 to -0.3 eV for Cr, +0.3 to +0.4 eV for Fe and +0.2 to +0.9 eV for Co (at most 0.3%), and no other element was tested. A distance between such a line and another element's has that error too, and shifts between like compounds should be surer. On the molecules by which we chose the PAW files, r²SCAN's shifts differed on average from those of all-electron PySCF, whose whole core relaxes, by 0.18 eV for Si (7%; 6 molecules; 0.11 eV in the final-state part alone), 0.09 eV for Cl (3%; 7 molecules; 0.03 eV in the final-state part alone), 0.14 eV for Zn (6%; 3 molecules; 0.29 eV in the final-state part alone), 0.03 eV for O (2%; 8 molecules; 0.05 eV in the final-state part alone), 0.04 eV for Ga (2%; 4 molecules; 0.29 eV in the final-state part alone) and 0.04 eV for In (2%; 3 molecules; 0.08 eV in the final-state part alone). In tests on a few insulators and semiconductors, a line moved by 0.03 eV on average and 0.16 at most with the holes twice as far apart, at the same coverage (21 holes, in PBEsol); by 0.03 eV on average and 0.10 at most with a thicker slab (9 holes, in PBEsol); by 0.01 eV on average and 0.08 at most with a finer k-mesh (15 holes, in PBEsol); by 0.03 eV on average and 0.13 at most with a cutoff of 600 eV and exact projectors (9 holes, in r²SCAN). Between our thin slabs of one compound, the distance of the substrate's own lines from each other varies by up to about 0.4 eV (0.7 in SrTiO₃). No shift of a surface species from a free molecule was checked against measurements, and such a one also has the error of the face's vacuum level. The lines are for this coverage, and include the field of the species in the other cells. In three PBEsol tests outside metals, a quarter of the coverage moved a line by 0.14 to 0.37 eV, or 14 to 27% of the species' change to the vacuum level. A line also depends on its structure: bonds 0.02 Å shorter moved one molecule's Hf 4f by 0.22 eV.", "substrate": {"about": "Its own lines are of a hole on one atom near the clean slab's middle, which is only 5 Å under its outermost atoms, moved by their initial-state shifts to the mean of that element's atoms there.", "binding_energy_eV": {"In 3d5/2": {"r²SCAN": 450.38, "HSE06": 450.5, "PBEsol": 450.19}, "Ga 2p3/2": {"r²SCAN": 1123.01, "HSE06": 1123.15, "PBEsol": 1122.76}, "Zn 2p3/2": {"r²SCAN": 1027.16, "HSE06": 1027.3, "PBEsol": 1027.0}, "O 1s": {"r²SCAN": 536.04, "HSE06": 536.05, "PBEsol": 536.09}}, "standard_deviation_of_those_atoms'_levels_in_r²SCAN_eV": {"In": 0.25, "Ga": 0.2, "Zn": 0.23, "O": 0.27}, "electronic_permittivity_in_the_slab's_middle_in_r²SCAN": 4.1, "change_of_the_vacuum_level_from_the_clean_face's_in_r²SCAN_eV": -0.17}, "lines": [{"line": "Si 2p3/2", "atom": "Si1", "which_is": "Si in Cl2HSi, bonded to H and 2 Cl, and to O of the surface", "atoms_like_it_with_itself": 1, "bond_lengths_ang": {"H": [1.46], "Cl": [2.02, 2.16], "surface O": [1.59]}, "height_over_the_clean_face's_outermost_heavy_atom_ang": 0.9, "binding_energy_eV": {"r²SCAN": 108.65, "HSE06": 108.78, "PBEsol": 108.41}, "shifts": [{"from": "free SiHCl3's Si bonded to H and 3 Cl", "eV": {"r²SCAN": -0.89, "HSE06": -0.83, "PBEsol": -0.97}, "initial-state_part_in_r²SCAN_eV": 0.04, "final-state_part_in_r²SCAN_eV": -0.93}], "in_r²SCAN": {"bader_charge_without_and_with_the_hole_e": [2.9, 2.44], "species'_gain_of_bader_electrons_with_the_hole": 0.32, "correction_for_the_hole's_images_already_included_eV": 2.95}}, {"line": "Cl 2p3/2", "atom": "Cl2", "which_is": "Cl in Cl2HSi, bonded to Si, and to Zn of the surface", "atoms_like_it_with_itself": 1, "bond_lengths_ang": {"Si": [2.16], "surface Zn": [2.42]}, "height_over_the_clean_face's_outermost_heavy_atom_ang": 0.5, "binding_energy_eV": {"r²SCAN": 206.32, "HSE06": 206.37, "PBEsol": 206.17}, "shifts": [{"from": "free SiHCl3's Cl bonded to Si", "eV": {"r²SCAN": -0.29, "HSE06": -0.22, "PBEsol": -0.42}, "initial-state_part_in_r²SCAN_eV": 1.18, "final-state_part_in_r²SCAN_eV": -1.47}], "in_r²SCAN": {"bader_charge_without_and_with_the_hole_e": [-0.72, 0.0], "species'_gain_of_bader_electrons_with_the_hole": 0.19, "correction_for_the_hole's_images_already_included_eV": 2.88}}, {"line": "Cl 2p3/2", "atom": "Cl3", "which_is": "Cl, bonded to Ga of the surface", "atoms_like_it_with_itself": 1, "bond_lengths_ang": {"surface Ga": [2.14]}, "height_over_the_clean_face's_outermost_heavy_atom_ang": 0.7, "binding_energy_eV": {"r²SCAN": 204.73, "HSE06": 204.77, "PBEsol": 204.7}, "shifts": [{"from": "free SiHCl3's Cl bonded to Si", "eV": {"r²SCAN": -1.87, "HSE06": -1.83, "PBEsol": -1.89}, "initial-state_part_in_r²SCAN_eV": -0.58, "final-state_part_in_r²SCAN_eV": -1.29}], "in_r²SCAN": {"bader_charge_without_and_with_the_hole_e": [-0.58, 0.12], "species'_gain_of_bader_electrons_with_the_hole": 0.27, "correction_for_the_hole's_images_already_included_eV": 2.88}}, {"line": "Cl 2p3/2", "atom": "Cl4", "which_is": "Cl in Cl2HSi, bonded to Si", "atoms_like_it_with_itself": 1, "bond_lengths_ang": {"Si": [2.02]}, "height_over_the_clean_face's_outermost_heavy_atom_ang": 0.8, "binding_energy_eV": {"r²SCAN": 205.85, "HSE06": 205.88, "PBEsol": 205.75}, "shifts": [{"from": "free SiHCl3's Cl bonded to Si", "eV": {"r²SCAN": -0.75, "HSE06": -0.71, "PBEsol": -0.84}, "initial-state_part_in_r²SCAN_eV": 0.29, "final-state_part_in_r²SCAN_eV": -1.04}], "in_r²SCAN": {"bader_charge_without_and_with_the_hole_e": [-0.73, 0.04], "species'_gain_of_bader_electrons_with_the_hole": 0.14, "correction_for_the_hole's_images_already_included_eV": 2.97}}, {"line": "Zn 2p3/2", "atom": "Zn5", "which_is": "surface Zn bonded to 3 O, and to Cl of the species", "atoms_like_it_with_itself": 1, "bond_lengths_ang": {"O": [1.88, 1.92, 1.99], "species Cl": [2.42]}, "height_over_the_clean_face's_outermost_heavy_atom_ang": -1.7, "binding_energy_eV": {"r²SCAN": 1027.63, "HSE06": 1027.78, "PBEsol": 1027.48}, "shifts": [{"from": "the substrate's own line", "eV": {"r²SCAN": 0.48, "HSE06": 0.48, "PBEsol": 0.48}, "initial-state_part_in_r²SCAN_eV": 0.4, "final-state_part_in_r²SCAN_eV": 0.08}], "in_r²SCAN": {"bader_charge_without_and_with_the_hole_e": [1.28, 1.87], "correction_for_the_hole's_images_already_included_eV": 2.62}}, {"line": "O 1s", "atom": "O6", "which_is": "surface O bonded to Ga, and to Si of the species", "atoms_like_it_with_itself": 1, "bond_lengths_ang": {"Ga": [1.81], "species Si": [1.59]}, "height_over_the_clean_face's_outermost_heavy_atom_ang": -0.3, "binding_energy_eV": {"r²SCAN": 537.35, "HSE06": 537.37, "PBEsol": 537.33}, "shifts": [{"from": "the substrate's own line", "eV": {"r²SCAN": 1.31, "HSE06": 1.32, "PBEsol": 1.25}, "initial-state_part_in_r²SCAN_eV": 0.31, "final-state_part_in_r²SCAN_eV": 1.0}], "in_r²SCAN": {"bader_charge_without_and_with_the_hole_e": [-1.46, -0.84], "correction_for_the_hole's_images_already_included_eV": 2.82}}, {"line": "Ga 2p3/2", "atom": "Ga7", "which_is": "surface Ga bonded to 3 O, and to Cl of the species", "atoms_like_it_with_itself": 1, "bond_lengths_ang": {"O": [1.81, 1.87, 1.89], "species Cl": [2.14]}, "height_over_the_clean_face's_outermost_heavy_atom_ang": -1.1, "binding_energy_eV": {"r²SCAN": 1123.71, "HSE06": 1123.84, "PBEsol": 1123.48}, "shifts": [{"from": "the substrate's own line", "eV": {"r²SCAN": 0.7, "HSE06": 0.69, "PBEsol": 0.73}, "initial-state_part_in_r²SCAN_eV": 0.4, "final-state_part_in_r²SCAN_eV": 0.3}], "in_r²SCAN": {"bader_charge_without_and_with_the_hole_e": [1.83, 2.2], "correction_for_the_hole's_images_already_included_eV": 2.7}}], "agreement_of_the_functionals": {"shifts_whose_sign_they_agree_on": 7, "shifts_whose_sign_they_disagree_on": 0, "their_mean_span": "0.09 eV, or 10% of the shifts' mean size"}, "clean_face's_top_atoms'_binding_energies_in_r²SCAN_eV": ["Ga bonded to 4 O, 2.5 Å deep: 1122.68", "Ga bonded to 4 O, 1.2 Å deep: 1123.17", "Zn bonded to 3 O, 3.0 Å deep: 1027.48", "Zn bonded to 3 O, 1.9 Å deep: 1028.13", "O bonded to Ga and In, 0.0 Å deep: 535.19", "O bonded to 2 Ga and Zn, 3.1 Å deep: 536.43", "O bonded to Zn and 2 Ga, 0.9 Å deep: 537.14", "O bonded to Ga, Zn and In, 2.0 Å deep: 536.06", "O bonded to Ga, Zn and In, 2.1 Å deep: 536.50", "O bonded to 3 Ga, 2.8 Å deep: 535.98", "O bonded to 3 Ga, 1.5 Å deep: 537.15", "O bonded to 2 Ga, 0.4 Å deep: 535.70"], "structure": {"about": "In Å, with z along the outward normal. The atoms with lines are numbered, and the rest of the species and the slab's nearest atoms follow.", "cell_ang": [[10.829, 0.0, 0.0], [0.318, 10.751, 0.0], [0.0, 0.0, 24.0]], "atoms": ["Si1 0.00 0.00 0.00", "Cl2 2.13 -0.20 -0.34", "Cl3 0.55 -3.63 -0.13", "Cl4 -0.34 1.99 -0.06", "Zn5 2.44 0.65 -2.59", "O6 -0.77 -0.80 -1.13", "Ga7 1.62 -3.60 -1.98", "H -0.17 -0.52 1.36", "O 1.01 -2.44 -3.22", "Ga -0.18 -1.06 -2.82", "O 2.00 -5.34 -2.54", "O 2.82 2.48 -2.83", "O 3.49 -3.43 -1.78", "O 0.68 0.45 -3.34", "O 3.71 -0.67 -3.36", "Ga 3.84 -5.23 -2.09", "Ga 3.23 -0.92 -5.14", "O -1.28 -1.71 -4.13", "In 4.03 2.57 -4.59", "O 3.34 0.84 -5.70", "Ga 1.34 -6.90 -3.21", "Zn 5.73 0.17 -3.20", "Zn 4.67 -2.19 -2.41", "O -3.03 -6.92 -1.77", "O 0.19 -4.53 -5.05", "O 5.60 2.02 -3.23", "Ga 0.10 -2.69 -5.05", "In -0.21 1.79 -4.65", "O -0.41 -7.30 -3.30"]}, "run_times": ["the ground state of a slab in VASP, in PBEsol and then r²SCAN and then HSE06, with its answer to a field (98 atoms): 2,040 s on 16 vCPUs (AMD EPYC).", "a core hole of a slab in VASP, in PBEsol and then r²SCAN and then HSE06, 7 runs (98 atoms): 841 to 1,195 s each on 16 vCPUs (AMD EPYC, Intel Xeon)."]}